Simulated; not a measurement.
{"formula": "Nb2Pt3S8", "space_group": "Pbam", "property": "large polarons", "method": {"name": "r²SCAN, by Fröhlich's model and Feynman's solution of it, from the band masses, the Born charges and the vibrations at Γ", "program": "dft", "known_error": "In our tests on six simple semiconductors and halides, the electrons' coupling lay within 20% of the value that follows from measurements in five (listed by Devreese, arXiv:cond-mat/0004497) and was half of it in CuCl (whose measured phonon we took from memory), and holes, edges of d or f bands and compounds of Pb, Bi or Po weren't tested."}, "notes": ["Spin–orbit coupling is left out. Where an edge is made of the levels of Pt, other than s levels, it can change that carrier's mass severalfold, and the other values change with the mass.", "Masses are in electron masses, at the polar phonons' energy from each band edge, and α is the Fröhlich coupling. The model leaves out short-range forces, which can trap a carrier whatever its α.", "Here k is in the reciprocal vectors of the cell that is given."], "caution": "Some of these results are doubtful; see the notes after them.", "structure": {"cell": {"a": 10.62, "b": 14.566, "c": 3.471}, "sites": [["Pt", "2a", 0, 0, 0], ["Pt", "4g", 0.1421, 0.2741, 0], ["Nb", "4h", 0.197, 0.8761, 0.5], ["S", "4g", 0.0301, 0.8419, 0], ["S", "4g", 0.2201, 0.999, 0], ["S", "4h", 0.0716, 0.371, 0.5], ["S", "4h", 0.2362, 0.7098, 0.5]], "relaxed_in": "r²SCAN", "starting_structure": "a guess, made by putting other elements into another crystal's structure, and relaxing or resizing it with learned potentials"}, "values": {"electron_frohlich_coupling": 0.282, "electron_polaron_binding_meV": 5.6, "electron_polaron_mass_m_e": 0.56, "hole_frohlich_coupling": 0.401, "hole_polaron_binding_meV": 7.9, "hole_polaron_mass_m_e": 1.5, "mean_longitudinal_polar_phonon_meV": 19}, "ground_state": {"method": "r²SCAN", "program": "dft", "energy_above_hull_meV_per_atom": 0, "magnetic_order": "none"}, "notes_on_the_results": {"notes": ["ε∞ is 11.47 and ε₀ is 13.7, and 1/ε∞ − 1/ε₀, as a mean over directions, is 0.0129. The longitudinal polar modes that screen most lie between 8 and 42 meV. One mean stands for them only roughly.", "Electrons, at the zone-boundary point k = (0, 0, 0.5): the conductivity mass is 0.51, and α uses ⟨√m⟩² = 0.77. Summed over the polar modes, α is 0.28, and with a mean phonon of 20 meV the length √(ħ/2mω) is 15.9 Å. The polaron is bound by 5.6 meV, and its mass is 0.56. With the band's anisotropy, the coupling adds to the polaron's mass, to first order, as α = 0.49 would in a round band. By direction and band, the masses run from about 0.19 to 3.0 or more, so one mass stands for them only roughly.", "Holes, at a point near k = (0.11, 0, 0): the conductivity mass is 1.4, and α uses ⟨√m⟩² = 1.3. Summed over the polar modes, α is 0.40, and with a mean phonon of 20 meV the length √(ħ/2mω) is 12.1 Å. The polaron is bound by 7.9 meV, and its mass is 1.5. With the band's anisotropy, the coupling adds to the polaron's mass, to first order, as α = 0.47 would in a round band. By direction and band, the masses run from about 0.85 to 3.1 or more, so one mass stands for them only roughly.", "Each band within 0.12 eV of an edge is calculated out to 0.4 Å⁻¹ from it, and interpolated smoothly between the calculated directions. The conductivity mass is from the carriers' mean squared speed in those bands, by Boltzmann's weights. Their kT is set to two fifths of the phonons' energy, so that a parabolic band's current would be carried at that energy.", "For the coupling and the range of masses, a band is taken as a parabola in each direction, which understates α and the polaron's mass where it flattens further out. Where it doesn't reach the phonons' energy, the parabola is fitted where it comes nearest to that, and is rough. In the coupling, a split-off band counts by its Boltzmann factor at 300 K, or is left out if it's over 0.04 eV away and flat in some direction. A polaron's mass is the conductivity mass times the factor that Feynman's whole solution gives for the ellipsoid that best fits its band.", "With so narrow a calculated gap, ε∞ and a light band's mass can be far off, and the polarons' values with them.", "The remaining notes are on the crystal's structure and ground state.", "At its size, the gap in r²SCAN is typically 20 to 40% too narrow, by our tests, and can be under half the real one."]}, "run_times": {"this_property": ["r²SCAN DFPT Γ-point phonons, permittivity and Born charges with their ground state (26 atoms, 60 k-points, 300-point k-mesh for the density and further k-points of its own for the field's response): 15 min on 16 vCPUs (Intel Xeon).", "r²SCAN single point with band energies, 2 runs (26 atoms, 60 k-points): 19 s (bands at 56 k-points) and 1.7 min (bands at 98 k-points) on 16 vCPUs (Intel Xeon).", "Together these used 4.5 vCPU-hours."]}}